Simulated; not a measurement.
{"formula": "AgCu2AsS4", "space_group": "I-42m", "property": "point defect", "of": {"defect": "Cu on Ag's site"}, "method": {"name": "r²SCAN supercell at one k-point, searched from several starting structures in PBEsol, corrected for its size, and set against HSE06's band edges", "program": "VASP 6.6.1, with our DFT code for the band edges and the permittivity, and pydefect 0.10.1 for the correction", "known_error": "This sort of defect wasn't checked systematically, but donors' levels deeper than 0.1 eV were 0.4 eV from measured ones on average, and anion vacancies' 0.6 eV; formation energies were 0.5 eV off for Schottky and Frenkel pairs, nearly all in halides, and a like calculation of neutral oxygen vacancies was 0.8 eV off."}, "notes": ["Charges from +2 to −2 were calculated, in a supercell of 48 atoms whose images lie 10.1 Å apart. There, at one mean-value k-point, away from Γ, VASP relaxed 13 defect structures with PBEsol, and then, with r²SCAN, the best at each charge that the defect held. A relaxation stops, often at its first step in the second functional, once it is predicted to gain under 4 meV more in the first or 8 meV in the second, and that gain is counted. One that runs out of steps may have up to 50 meV left. The size correction (after Kumagai and Oba) uses a static permittivity of 12.1 to 13.4 by axis, from our DFT code's perturbation theory with r²SCAN. That functional gives this crystal a direct gap of only 0.41 eV, so the permittivity is a rough one, from a coarse k-mesh that avoids the points of high symmetry.", "Where Cu has a partly filled d or f shell, its levels are less sure, since r²SCAN misplaces such a shell.", "An electron that might trap itself beside it wasn't sought. Only the nearest neighbours are listed, so longer bonds may be left out.", "The remaining notes are on the crystal's structure and ground state.", "r²SCAN puts Cu's and Ag's filled d levels too high, so such a compound's gap is typically 0.6 to 1.1 eV too narrow, and can close."], "structure": {"cell": {"a": 5.53, "c": 10.172}, "sites": [["Ag", "2a", 0, 0, 0], ["Cu", "4d", 0, 0.5, 0.25], ["As", "2b", 0, 0, 0.5], ["S", "8i", 0.2265, 0.2265, 0.3661]], "relaxed_in": "r²SCAN", "starting_structure": "a calculated one from the Alexandria database"}, "values": {"host_band_gap_eV": 1.2, "stable_charges": [0], "transition_levels": [], "formation_energy_with_fermi_level_at_valence_band_top_eV": {"0": 0.2}, "formation_energy_with_fermi_level_in_mid_gap_eV": 0.2, "growth_for_these_energies": {"favours_the_defect": "most", "chemical_potentials_from_elements_at_0_K_eV": {"Cu": -0.66, "Ag": -0.22}, "in_equilibrium_with": ["the phases into which the crystal would decompose, in its place", "solid AgS₂ (structure by analogy)", "solid Ag₇AsS₆ from the Materials Project", "solid Ag₃AsS₄ from the Materials Project", "solid Cu₉As₄S₁₂ (structure by analogy)"]}}, "ground_state": {"method": "r²SCAN", "program": "our DFT code", "energy_above_hull_meV_per_atom": 21, "magnetic_order": "none"}, "notes_on_the_results": {"notes": ["Aligned by the mean electrostatic potential, HSE06's valence-band top lies 0.59 eV below r²SCAN's, and its conduction-band bottom 0.19 eV above r²SCAN's, whose gap is 0.42 eV with the supercell's settings. Unless it is said below, a deep level stays put while those edges move, so its depth changes by that edge's shift.", "The defect is neutral at every Fermi level, with no level in the gap.", "At a charge of 0, it has 4 S at 2.35 Å, where Ag had 4 S at 2.54 Å.", "These energies put the crystal 21 meV per atom above its competing phases of other formulas, which is within the functional's error, so it is taken as level with them, which narrows the chemical potentials' range or fixes them."]}, "run_times": {"this_property": ["Our DFT code, r²SCAN single point (8 atoms, 75 k-points): 4 s on 4 vCPUs (AMD EPYC 9R45).", "Our DFT code, HSE06 single point with band energies (8 atoms, 5×5×5 k-mesh, bands at 1 k-point): 59 s on 16 vCPUs (AMD EPYC).", "Our DFT code, r²SCAN single point with band energies (8 atoms, 147 k-points, bands at 4 k-points): 10 s on 4 vCPUs (AMD EPYC).", "Our DFT code, r²SCAN DFPT permittivity and Born charges with their ground state (8 atoms, 75 k-points): 13 min on 4 vCPUs (Intel Xeon Platinum 8488C).", "Our DFT code, r²SCAN DFPT Γ-point phonons with their ground state (8 atoms, 75 k-points): 22 min on 4 vCPUs (Intel Xeon 6975P-C).", "pydefect, finite-size charge corrections, 11 runs: 2 to 3 s each on 4 vCPUs, summing to 26 s.", "Its runs, timed or not, include those on the perfect crystal, and any on an element, but not those behind its hull of competing phases."]}}